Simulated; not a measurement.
{"formula": "Cu7As", "space_group": "Pmmn", "property": "Bader charges", "method": {"name": "r²SCAN+rVV10, with Bader's analysis of the density", "program": "our DFT code", "known_error": "In our tests on over 100 crystals, our DFT code's and VASP's mean charges of an element differed by 0.01 e in the median, and by about 0.3 e at most, in perchlorates, where our DFT code's match a calculation with all the electrons."}, "notes": ["Sites are numbered by element in the order of the structure's list, and are given only where an element's atoms differ by 0.05 e or more.", "A Bader charge is not an oxidation state: in a salt it's usually smaller, and in an alloy it also counts how the atoms share the space.", "Our own script averages the atoms' charges, and gives any maximum of the density on a bond between two like atoms of a non-metal or metalloid to those atoms.", "Electrons between the atoms, as in an electride, count as an atom's unless the density has a maximum there."], "values": {"mean_charges_e": {"Cu": 0.02, "As": -0.16}, "charges_of_unlike_sites_e": {"Cu1": 0.0, "Cu2": 0.0, "Cu3": 0.0, "Cu4": 0.13, "Cu5": 0.03, "Cu6": 0.0, "Cu7": 0.0}, "mean_basin_volumes_Å3": {"Cu": 11.4, "As": 20.2}}, "structure": {"origin_choice": 2, "cell": {"a": 2.558, "b": 3.587, "c": 21.802}, "sites": [["Cu", "2a", 0.25, 0.25, 0.0284], ["Cu", "2a", 0.25, 0.25, 0.1427], ["Cu", "2a", 0.25, 0.25, 0.2573], ["Cu", "2a", 0.25, 0.25, 0.3742], ["Cu", "2a", 0.25, 0.25, 0.6852], ["Cu", "2a", 0.25, 0.25, 0.7993], ["Cu", "2a", 0.25, 0.25, 0.9139], ["As", "2a", 0.25, 0.25, 0.567]], "relaxed_in": "r²SCAN+rVV10", "starting_structure": "a calculated one from the Open Quantum Materials Database"}, "ground_state": {"method": "r²SCAN+rVV10", "program": "our DFT code", "energy_above_hull_meV_per_atom": 40, "magnetic_order": "none"}, "run_times": {"this_property": ["Our DFT code, r²SCAN+rVV10 single point with Bader charges (16 atoms, 448 k-points): 28 s on 16 vCPUs (Intel Xeon)."]}}